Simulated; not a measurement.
{"material": "amorphous Si₇₄Ba₂₆ oxide", "family": "silicate glasses and oxynitrides", "design": {"base": "Si", "second": "Ba", "second_percent": 26, "third": null, "third_percent": 0, "fourth": null, "fourth_percent": 0, "nitrogen": 0}, "nominal_atomic_percent": {"Ba": 9.49, "O": 63.5, "Si": 27.01}, "method": "One cell of this glass, which learned potentials quenched from the melt and DFT then relaxed. One cell's values scatter about the glass's. Springs kept the hot anions from pairing. So fast a quench leaves more disorder than a real glass has, and the composition may really crystallise or unmix. VASP then calculated the cells in r²SCAN+rVV10 at one k-point, without spin. A cell counts as relaxed if no force is over 0.15 eV/Å. A learned potential proposes how the ions follow a strain or a field, and directions in which it slides are pinned. That can leave one cell's modulus a fifth too high. The moduli are Voigt's averages, an upper bound. Neighbours are counted within 1.32 times the cation's usual distance to its three nearest anions, and their means are over the cations. The mean bond length averages each kind of bond's median. The formation energy is from the elements' crystals and molecules, whose runs had their own cutoff and k-meshes, with no correction. The electrons' responses are plain r²SCAN's. The spectrum is of independent electrons on a finer mesh, with the empty bands raised by HSE06's shift. Tauc's line is fitted where α is 30,000 to 200,000 per cm, and no gap is given where it ends well below the cells' lowest transitions. The index is at 633 nm, from ε∞ in a finite field, with that spectrum's dispersion.", "check_against_measurements": {"summary": "Against measurements on dense films and bulk glasses of oxides and oxynitrides, this method's mean error, and its root-mean-square error in a change, were: density 1% low and 5% (45 cases); Young's modulus 18% low and 21% (29 cases); index 1% high and 3% (34 cases); dielectric constant κ 3% low and 37% (76 cases); Tauc gap 13% low and 23% (31 cases, and 1 with no value). Over amorphous materials of all sorts, they were 1% high and 2% for 50 bond lengths, and 1% high and 13% for 53 coordination numbers. No formation energy or thermal conductivity was compared.", "properties": {"density": {"bar": "met", "least_change_taken_as_resolved": "12%"}, "Young's modulus": {"bar": "missed, with an error in a change of 21% (23% among films), against a bar of 11% and 64% for predicting no change", "least_change_taken_as_resolved": "26%"}, "refractive index": {"bar": "missed, with an error in a change of 4.1% among films, against a bar of 3.5% and 19% for predicting no change", "least_change_taken_as_resolved": "7%"}, "dielectric constant κ": {"bar": "missed, with an error in a change of 37% (45% among films), against a bar of 15% and 90% for predicting no change", "least_change_taken_as_resolved": "57%"}, "Tauc gap": {"bar": "missed, with an error in a change of 23%, against a bar of 9% and 39% for predicting no change", "least_change_taken_as_resolved": "26%"}, "mean bond length": {"bar": "missed, with an error in a change of 2.7% among films, against a bar of 2% and 22% for predicting no change", "least_change_taken_as_resolved": "4%"}, "mean coordination number": {"bar": "missed, with an error in a change of 13% (15% among films), against a bar of 10% and 69% for predicting no change", "least_change_taken_as_resolved": "17%"}}}, "atoms_in_the_cell": {"Ba": 9, "O": 63, "Si": 27}, "density_g_per_cm3": 3.286, "youngs_modulus_gpa": 63.43, "mean_coordination": 5.028, "mean_bond_length_angstrom": 2.121, "formation_energy_ev_per_atom": -3.076, "static_dielectric_constant": 6.964, "refractive_index": 1.578, "tauc_gap_ev": 6.38, "bulk_modulus_gpa": 42.277, "shear_modulus_gpa": 25.373, "electronic_dielectric_constant": 2.455, "hse06_gap_between_levels_at_gamma_ev": 5.872, "failures": [], "structure_from_the_learned_potential": {"cubic_cell_side_angstrom": 11.565, "positions_angstrom": {"Ba": [[8.091, 6.387, 5.698], [10.173, 0.135, 10.8], [9.426, 6.938, 0.761], [8.793, 0.546, 4.25], [2.394, 0.419, 10.213], [1.011, 4.795, 10.036], [3.773, 6.866, 7.35], [5.192, 2.148, 7.614], [4.373, 1.082, 3.452]], "O": [[7.683, 2.268, 0.114], [3.052, 2.757, 10.992], [0.428, 10.521, 9.221], [2.884, 1.282, 7.842], [8.918, 11.407, 8.365], [6.28, 9.264, 9.739], [5.194, 1.655, 0.798], [11.111, 5.16, 5.196], [9.714, 6.684, 3.537], [2.618, 6.967, 9.755], [6.455, 7.638, 3.755], [1.575, 1.427, 2.705], [9.307, 8.815, 8.909], [8.148, 9.552, 6.641], [3.765, 9.278, 9.109], [6.11, 7.891, 6.506], [7.568, 1.22, 6.486], [4.704, 6.361, 2.368], [4.714, 4.287, 0.788], [7.017, 1.339, 2.642], [0.45, 3.659, 7.335], [11.515, 0.394, 4.051], [3.509, 4.158, 3.11], [0.841, 6.164, 3.164], [5.084, 9.659, 2.709], [5.835, 5.273, 8.274], [0.911, 10.539, 1.625], [9.751, 2.28, 7.543], [2.518, 4.497, 5.548], [10.29, 7.022, 7.261], [2.294, 1.177, 5.282], [7.213, 11.316, 0.547], [1.182, 5.916, 6.898], [8.195, 6.435, 8.397], [6.707, 6.732, 10.494], [0.573, 3.036, 4.8], [4.912, 0.092, 9.607], [4.524, 8.033, 11.281], [10.69, 10.022, 6.962], [4.703, 2.991, 5.19], [0.603, 7.803, 1.136], [2.711, 8.671, 2.219], [10.614, 0.821, 1.627], [6.917, 8.622, 0.657], [10.395, 6.562, 9.948], [11.469, 5.347, 0.757], [0.987, 8.345, 7.633], [0.086, 7.661, 5.164], [0.046, 2.172, 9.484], [7.664, 1.98, 9.059], [6.388, 10.066, 4.931], [0.352, 1.081, 6.992], [5.642, 10.353, 7.453], [7.768, 4.451, 10.058], [4.874, 5.623, 4.876], [3.051, 10.618, 4.044], [2.467, 5.72, 1.148], [7.738, 9.839, 2.737], [1.8, 10.591, 6.876], [5.607, 3.032, 10.228], [9.323, 9.635, 0.592], [3.92, 8.012, 4.38], [2.241, 9.292, 11.276]], "Si": [[3.198, 8.303, 10.348], [0.264, 7.226, 6.72], [3.586, 9.321, 3.403], [9.279, 9.94, 7.734], [7.856, 9.905, 1.068], [4.534, 2.917, 11.469], [0.858, 4.391, 5.903], [1.914, 0.641, 6.784], [11.151, 6.438, 4.167], [0.951, 6.208, 1.556], [1.077, 1.618, 4.304], [6.428, 9.282, 3.511], [7.23, 2.953, 10.277], [3.881, 4.242, 4.715], [3.81, 5.122, 1.822], [0.59, 9.938, 7.758], [4.973, 6.895, 3.859], [6.511, 9.418, 6.455], [5.146, 10.226, 9.021], [8.466, 1.334, 7.775], [1.571, 9.109, 1.19], [6.795, 1.256, 1.081], [0.326, 0.328, 2.387], [6.08, 8.163, 10.915], [9.617, 7.194, 8.752], [11.349, 2.286, 7.92], [7.001, 5.69, 9.25]]}}, "structure_relaxed_by_dft": {"cubic_cell_side_angstrom": 11.491, "positions_angstrom": {"Ba": [[7.955, 6.143, 5.718], [10.108, 0.037, 10.745], [9.266, 6.717, 0.769], [8.774, 0.462, 4.258], [2.354, 0.422, 10.177], [1.001, 4.751, 9.961], [3.748, 6.85, 7.268], [5.175, 2.194, 7.618], [4.403, 1.047, 3.455]], "O": [[7.692, 2.284, 0.166], [3.065, 2.745, 10.905], [0.433, 10.469, 9.107], [2.844, 1.364, 7.823], [8.958, 11.415, 8.261], [6.22, 9.212, 9.693], [5.203, 1.617, 0.793], [10.986, 5.119, 5.217], [9.578, 6.56, 3.499], [2.613, 6.894, 9.653], [6.409, 7.598, 3.745], [1.511, 1.422, 2.635], [9.295, 8.849, 8.838], [8.107, 9.587, 6.568], [3.704, 9.254, 9.054], [6.099, 7.853, 6.49], [7.496, 1.29, 6.448], [4.653, 6.328, 2.348], [4.724, 4.244, 0.818], [7.004, 1.294, 2.659], [0.506, 3.65, 7.316], [11.471, 0.372, 4.076], [3.482, 4.114, 3.115], [0.798, 6.025, 3.161], [5.019, 9.6, 2.684], [5.903, 5.154, 8.136], [0.832, 10.43, 1.608], [9.697, 2.376, 7.433], [2.553, 4.434, 5.568], [10.228, 7.017, 7.209], [2.327, 1.237, 5.225], [7.244, 11.228, 0.528], [1.194, 5.909, 6.798], [8.142, 6.494, 8.392], [6.532, 6.653, 10.417], [0.588, 3.059, 4.741], [4.873, 0.13, 9.58], [4.43, 8.036, 11.246], [10.667, 9.979, 6.825], [4.776, 2.972, 5.155], [0.527, 7.668, 1.15], [2.654, 8.58, 2.179], [10.416, 0.726, 1.71], [6.846, 8.537, 0.676], [10.373, 6.586, 9.903], [11.345, 5.189, 0.764], [1.034, 8.318, 7.508], [0.05, 7.623, 5.064], [0.015, 2.126, 9.428], [7.682, 1.997, 9.036], [6.303, 10.037, 4.901], [0.348, 1.097, 6.904], [5.594, 10.319, 7.412], [7.801, 4.472, 10.03], [4.863, 5.595, 4.859], [2.946, 10.558, 3.976], [2.422, 5.63, 1.129], [7.692, 9.777, 2.73], [1.864, 10.575, 6.802], [5.633, 3.055, 10.188], [9.286, 9.448, 0.584], [3.863, 7.967, 4.36], [2.109, 9.186, 11.174]], "Si": [[3.129, 8.251, 10.267], [0.257, 7.21, 6.624], [3.509, 9.258, 3.361], [9.272, 9.938, 7.634], [7.833, 9.793, 1.065], [4.545, 2.888, 11.406], [0.872, 4.383, 5.873], [1.931, 0.701, 6.726], [11.019, 6.353, 4.134], [0.893, 6.073, 1.551], [1.082, 1.633, 4.253], [6.37, 9.234, 3.49], [7.254, 2.969, 10.251], [3.897, 4.2, 4.707], [3.775, 5.07, 1.816], [0.633, 9.905, 7.641], [4.932, 6.86, 3.836], [6.477, 9.386, 6.419], [5.097, 10.189, 8.978], [8.438, 1.4, 7.709], [1.477, 8.988, 1.175], [6.806, 1.229, 1.091], [0.27, 0.287, 2.399], [5.987, 8.109, 10.864], [9.587, 7.222, 8.709], [11.28, 2.289, 7.86], [6.977, 5.659, 9.187]]}}, "run_times": ["melt and quench on the learned potential PET-MAD-S 1.6 (with VASP's single points, to correct its pressure), 6 runs (99 to 101 atoms): 4,424 to 7,180 s each on 4 vCPUs (AMD EPYC, Intel Xeon).", "r²SCAN+rVV10 relaxation in VASP, 6 runs (99 to 101 atoms): 384 to 1,284 s each on 16 vCPUs (AMD EPYC, Intel Xeon).", "r²SCAN response to a field in VASP, 4 runs (99 to 101 atoms): 1,117 to 2,706 s each on 16 vCPUs (AMD EPYC, Intel Xeon).", "r²SCAN response to a field in VASP (again, by damped steps, as the Born charges had missed their sum rule) (99 atoms): 3,564 s on 16 vCPUs (AMD EPYC).", "r²SCAN+rVV10 force constants in VASP, 4 runs (99 to 101 atoms): 369 to 794 s each on 16 vCPUs (AMD EPYC, Intel Xeon).", "r²SCAN+rVV10 elastic constants in VASP, 6 runs (99 to 101 atoms): 745 to 1,370 s each on 16 vCPUs (AMD EPYC, Intel Xeon).", "HSE06 levels in VASP, 4 runs (99 to 101 atoms): 163 to 357 s each on 16 vCPUs (AMD EPYC, Intel Xeon).", "r²SCAN optical spectrum in VASP, 4 runs (99 to 101 atoms): 549 to 957 s each on 16 vCPUs (AMD EPYC, Intel Xeon)."]}